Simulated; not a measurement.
{"formula": "Li2ZnW2O8", "space_group": "P-1", "property": "lattice thermal conductivity", "of": {"temperature_K": 300}, "method": {"name": "the phonons' Boltzmann equation with three-phonon, four-phonon and isotope scattering, and wave-like tunnelling between branches, on forces from r²SCAN", "program": "The DFT code, phono3py 4.13 and FourPhonon 1.3, with our own scripts for the force constants", "known_error": "In our test of r²SCAN near 300 K on 44 crystals that are bonded in three dimensions, it lay typically 13% above single crystals' measured values and 50% above polycrystals', and one in ten was off by a factor of 2."}, "notes": ["The crystal is taken as perfectly ordered, and any mixing of its elements on one kind of site, as in a solid solution, would usually lower the conductivity, and greatly if their masses differ widely.", "The conductivity is a mean over directions, for the perfect lattice as it is at 0 K, whether or not that survives to this temperature.", "The force constants were fitted to the forces in 142 randomly displaced supercells, with Born charges found by perturbation theory with r²SCAN.", "The strongest bonds set the cubic forces' share, which says little of a loosely held atom.", "The carriers' medians are weighted by the heat that each mode carries, and that of the free path needn't be the product of the other two. These medians follow whichever modes still carry the heat, so more scattering can raise them.", "Branches are counted from the lowest at each wavevector.", "The phonons' mesh has 567 wavevectors, and a listed mode's share of the heat is that of all its equivalent wavevectors together. The modes nearest Γ also stand for the longer waves that the mesh misses, so their shares, and those of the lowest frequencies, depend on the mesh.", "Tunnelling between branches is in the conductivity, and is left out of the shares of the heat and of the medians.", "Wavevectors q are in the reciprocal axes of the conventional cell.", "The values leave out spin–orbit coupling.", "The remaining notes are on the crystal's structure and ground state.", "In a wide-gap oxide of Ti, V, Nb, Ta, Mo or W, the gap in r²SCAN is typically 0 to 15% below the measured edge of absorption, by our tests."], "structure": {"cell": {"a": 4.915, "b": 5.641, "c": 5.871, "alpha": 108.65, "beta": 91.88, "gamma": 115.9}, "sites": [["Li", "2i", 0.4742, 0.9327, 0.2538], ["Zn", "1a", 0, 0, 0], ["W", "2i", 0.2356, 0.4639, 0.6654], ["O", "2i", 0.0144, 0.7498, 0.19], ["O", "2i", 0.0529, 0.7216, 0.6648], ["O", "2i", 0.4541, 0.2764, 0.5449], ["O", "2i", 0.4666, 0.2398, 0.0795]], "relaxed_in": "r²SCAN", "starting_structure": "a calculated one from the Open Quantum Materials Database"}, "values": {"conductivity_W_per_m_K": 3.2, "conductivity_by_axis_W_per_m_K": {"a": 3.5, "b": 2.9, "c": 3.0}, "principal_conductivities_W_per_m_K": [2.8, 2.9, 4.0], "isotopically_pure_conductivity_W_per_m_K": 3.3, "conductivity_in_100_nm_grains_W_per_m_K": 2.6, "conductivity_by_axis_within_one_100_nm_grain_W_per_m_K": {"a": 2.7, "b": 2.4, "c": 2.5}, "frequency_below_which_heat_is_carried_in_100_nm_grains_cm-1": {"50%": 72, "90%": 364}, "percent_of_heat_by_the_lowest_three_branches_in_100_nm_grains": 67, "lattice_thermal_diffusivity_mm2_per_s": 1.1, "isochoric_heat_capacity_MJ_per_m3_K": 2.93, "heat_carriers": {"median_free_path_nm": 16, "median_speed_km_per_s": 2.7, "median_lifetime_ps": 5.9, "percent_of_heat_capacity_that_carries_half_the_heat": 0.9}, "frequency_below_which_heat_is_carried_cm-1": {"50%": 64, "90%": 320}, "percent_of_heat_by_frequency_cm-1": {"0 to 50": 39, "50 to 100": 35, "100 to 150": 5, "150 to 200": 2, "200 to 250": 4, "250 to 300": 3, "300 to 350": 3, "350 to 400": 2, "400 to 450": 1, "450 to 500": 1, "over 500": 4}, "percent_of_heat_by_branch": {"1": 20, "2": 29, "3": 25, "4": 1, "5": 2, "6": 1, "7 to 39": 21}, "modes_that_carry_the_most_heat": [{"branch": 3, "at": "q = (1/9, −1/9, 0)", "equivalent_wavevectors": 2, "frequency_cm-1": 42, "speed_km_per_s": 5.2, "lifetime_ps": 21, "percent_of_heat": 3.9}, {"branch": 2, "at": "q = (1/9, 0, 0)", "equivalent_wavevectors": 2, "frequency_cm-1": 27, "speed_km_per_s": 3.1, "lifetime_ps": 53, "percent_of_heat": 3.4}, {"branch": 3, "at": "q = (0, 1/9, 0)", "equivalent_wavevectors": 2, "frequency_cm-1": 44, "speed_km_per_s": 5.5, "lifetime_ps": 16, "percent_of_heat": 3.0}, {"branch": 3, "at": "q = (1/9, 0, 0)", "equivalent_wavevectors": 2, "frequency_cm-1": 49, "speed_km_per_s": 5.5, "lifetime_ps": 11, "percent_of_heat": 2.2}, {"branch": 1, "at": "q = (1/9, 0, 0)", "equivalent_wavevectors": 2, "frequency_cm-1": 25, "speed_km_per_s": 2.9, "lifetime_ps": 38, "percent_of_heat": 2.2}, {"branch": 3, "at": "q = (1/9, −1/9, 1/7)", "equivalent_wavevectors": 2, "frequency_cm-1": 64, "speed_km_per_s": 5.1, "lifetime_ps": 13, "percent_of_heat": 2.1}, {"branch": 3, "at": "q = (0, 1/9, −1/7)", "equivalent_wavevectors": 2, "frequency_cm-1": 46, "speed_km_per_s": 4.8, "lifetime_ps": 11, "percent_of_heat": 1.8}, {"branch": 2, "at": "q = (0, 1/9, −1/7)", "equivalent_wavevectors": 2, "frequency_cm-1": 29, "speed_km_per_s": 3.0, "lifetime_ps": 22, "percent_of_heat": 1.4}], "heat_capacity_weighted_anharmonic_linewidth_percent_of_frequency": 3.1, "cubic_forces_at_classical_thermal_displacements_percent_of_harmonic": 15, "four_phonon_percent_of_heat_carrying_phonons_scattering": 12, "tunnelling_percent_of_conductivity": 13}, "ground_state": {"method": "r²SCAN", "program": "dft", "energy_above_hull_meV_per_atom": 0, "magnetic_order": "none"}, "notes_on_the_results": {"notes": ["The direction of the lowest principal value lies 35° from the normal to a and b.", "The conductivity would be 17% higher without four-phonon scattering, and unchanged in the relaxation-time approximation.", "Our own correction for the longest sound waves, which phono3py's mesh samples poorly, gives 13% of the conductivity.", "The grains' walls are taken to scatter every phonon. The conductivity in grains includes 0.42 W/(m K) of tunnelling, which was calculated again with the walls' scattering added to the modes' widths. The values by axis within one grain include tunnelling.", "Tunnelling isn't calculated again for the mean values without four-phonon scattering and with one isotope of each element, but is held at 0.42 W/(m K).", "By the fitted force constants, the lowest optical mode at Γ is 100 cm⁻¹, with 86% of its kinetic energy on Zn; and the lowest mode of the waves that double the cell, at q = (0, 1/2, 0), is 63 cm⁻¹, with 79% of its kinetic energy on W and 21% on O. A mode can be low because its atoms are heavy, so these shares needn't show which atom is held most loosely.", "A separate calculation of its harmonic spectrum, by frozen waves, found no imaginary mode at its own wavevectors."]}, "run_times": {"this_property": ["Drawing of randomly displaced supercells: 2 s on 4 vCPUs (Intel Xeon).", "r²SCAN single point, 90 runs: from 12 s (39 atoms, 2×2×2 k-mesh) to 35 s (65 atoms, 6 k-points) on 4 vCPUs, summing to 35 min.", "r²SCAN single point, 56 runs: from 4 s (65 atoms, 2×2×2 k-mesh) to 42 s (65 atoms, 9 k-points) on 16 vCPUs, summing to 11 min.", "r²SCAN DFPT permittivity and Born charges with their ground state (13 atoms, 72 k-points, further k-points of its own for the field's response): 11 s on 16 vCPUs (AMD EPYC).", "phono3py and FourPhonon, phonon Boltzmann transport with three-phonon scattering and randomly sampled four-phonon processes, after a fit of force constants to given forces (13 atoms, 567 three-phonon q-points): 11 min on 16 vCPUs (AMD EPYC).", "Together these used 8.0 vCPU-hours."]}}